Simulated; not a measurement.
{"formula": "PdSe2O5", "space_group": "C2/c", "property": "self-trapping of a carrier as a small polaron", "of": {"carrier": "hole"}, "method": {"name": "r²SCAN+rVV10 supercell at one k-point, searched from several distortions in PBEsol, with the carrier's self-interaction avoided by taking its energy from an orbital of the distorted, neutral cell and its forces from a run with a twentieth of it", "program": "VASP 6.6.1, with our DFT code for the permittivities", "known_error": "In 34 cases in oxides and halides, of which only three were free holes, it agreed with measurement on whether a carrier traps itself."}, "notes": ["A starting distortion around a single atom was calculated for Pd, O and Se. Much of the valence-band top lies on Pd.", "Only a few of the crystal's bonds and sites were distorted, so a trap elsewhere isn't ruled out.", "The remaining notes are on the crystal's structure and ground state.", "In our tests on compounds of Rh, Ir, Pd, Pt or Au with oxygen or a halogen, the gap in r²SCAN+rVV10 was typically 30 to 50% narrower than HSE06's, which may itself be too wide."], "structure": {"cell": {"a": 12.172, "b": 5.598, "c": 7.065, "beta": 107.59}, "sites": [["Pd", "4a", 0, 0, 0], ["Se", "8f", 0.1397, 0.4115, 0.3208], ["O", "4e", 0, 0.5509, 0.25], ["O", "8f", 0.1296, 0.2299, 0.1266], ["O", "8f", 0.1292, 0.2314, 0.5076]], "relaxed_in": "r²SCAN+rVV10", "starting_structure": "a measured one from the Crystallography Open Database"}, "values": {"trapping_energy_eV": 0.0}, "ground_state": {"method": "r²SCAN+rVV10", "program": "our DFT code", "energy_above_hull_meV_per_atom": 0, "magnetic_order": "none"}, "notes_on_the_results": {"notes": ["The supercell has 80 atoms, and its images lie 10.4 Å apart. In that cell, at one mean-value k-point, away from Γ, VASP relaxed eight starting distortions with PBEsol, in which none bound the hole, and then the likeliest of them with r²SCAN+rVV10. In r²SCAN+rVV10, at that k-point, the undistorted cell's highest filled orbital is 89% on Pd and 9% on O, counting only what lies within spheres about the atoms.", "No self-trapped hole was found. From the likeliest starting structure it spread too far to count as localised in both functionals, even when the forces that it exerts on the atoms were artificially increased. So the trapping energy is given as 0. A large polaron, wider than the cell, isn't ruled out."]}, "run_times": {"this_property": ["Our DFT code, r²SCAN single point, 2 runs (16 atoms): 14 s (48 k-points) and 14 s (200 k-points) on 4 vCPUs.", "Our DFT code, r²SCAN single point with band energies (16 atoms, 48 k-points, bands at 88 k-points): 10 s on 16 vCPUs (AMD EPYC).", "Our DFT code, r²SCAN single point with band energies (16 atoms, 48 k-points, bands at 26 k-points): 13 s on 4 vCPUs (Intel Xeon 6975P-C).", "Our DFT code, r²SCAN DFPT Γ-point phonons, permittivity and Born charges with their ground state (16 atoms, 120 k-points, further k-points of its own for the field's response): 1.9 min on 16 vCPUs (AMD EPYC).", "pydefect, finite-size charge corrections, 4 runs: 2 to 4 s each on 4 vCPUs (AMD EPYC), summing to 12 s."]}}